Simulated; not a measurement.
{"series": "The ions of MoCp2Clₙ, in the gas", "what_changes": "the number of Cl ligands, n", "about": "These values are gathered from the members' own records, and the series may have further members that aren't given here. A pair of members is compared in the methods that have both. The methods disagree on it if two put it in opposite orders, each by more than any stated margin, and it's otherwise too close to tell if one is within that margin. Signs are counted likewise. A percentage is null where the mean size is within the margin. Agreement between methods doesn't show that they're right.", "quantities": [{"quantity": "the vertical ionisation energy, in eV", "methods_and_checks": ["Single points in PySCF, in a triple-zeta basis with diffuse functions (quadruple zeta for CCSD(T)), on ωB97X-D3(BJ) structures, with a shared spin–orbit shift and, unless the value is vertical, zero-point energy. A member may never have been made. The check that follows covers only the members that are marked as within it. On 24 measured vertical ionisation energies of transition metals' compounds (d⁰ and d¹⁰ halides and oxides, metallocenes and two carbonyls), ωB97M-V is off by a mean of 0.22 eV (2.3%), which passes the limit of 5% that was set beforehand, as do its trends."], "members": [{"member": "MoCp2", "note": "It's within the check.", "ωB97M-V": 5.93, "PBE0-D3(BJ)": 5.87, "r²SCAN-D4": 5.92, "B2GP-PLYP-D3(BJ)": 5.98}, {"member": "MoCp2Cl", "note": "In ωB97M-V, MoCp2Cl⁺ at the neutral's structure is a mixture of spins (⟨S²⟩ is 0.29, against 0.00 for a pure singlet), and no energy is corrected for that.", "ωB97M-V": 6.38, "PBE0-D3(BJ)": 6.3, "r²SCAN-D4": 6.23, "B2GP-PLYP-D3(BJ)": 6.31}, {"member": "MoCp2Cl2", "ωB97M-V": 6.97, "PBE0-D3(BJ)": 6.8, "r²SCAN-D4": 6.7, "B2GP-PLYP-D3(BJ)": 6.81}], "agreement": {"margin": 0.05, "all methods": {"on_each_member's_sign": {"agree": 3, "disagree": 0}, "on_each_pair's_order": {"agree": 3, "disagree": 0}}, "PBE0-D3(BJ) against ωB97M-V": {"on_each_member's_sign": {"agree": 3, "disagree": 0}, "on_each_pair's_order": {"agree": 3, "disagree": 0}, "mean_difference": -0.103, "mean_absolute_difference_as_percent_of_the_mean_size": 1.6, "mean_absolute_difference_in_changes_between_members_as_percent_of_their_mean_size": 10.6}, "r²SCAN-D4 against ωB97M-V": {"on_each_member's_sign": {"agree": 3, "disagree": 0}, "on_each_pair's_order": {"agree": 3, "disagree": 0}, "mean_difference": -0.143, "mean_absolute_difference_as_percent_of_the_mean_size": 2.2, "mean_absolute_difference_in_changes_between_members_as_percent_of_their_mean_size": 25.0}, "B2GP-PLYP-D3(BJ) against ωB97M-V": {"on_each_member's_sign": {"agree": 3, "disagree": 0}, "on_each_pair's_order": {"agree": 3, "disagree": 0}, "mean_difference": -0.06, "mean_absolute_difference_as_percent_of_the_mean_size": 1.5, "mean_absolute_difference_in_changes_between_members_as_percent_of_their_mean_size": 20.2}}}, {"quantity": "the adiabatic ionisation energy, in eV", "methods_and_checks": ["Single points in PySCF, in a triple-zeta basis with diffuse functions (quadruple zeta for CCSD(T)), on ωB97X-D3(BJ) structures, with a shared spin–orbit shift and, unless the value is vertical, zero-point energy. A member may never have been made. Each ion has the lowest form that any start reached. Other isomers weren't searched for, and may lie lower. The check that follows covers only the members that are marked as within it. On 23 measured adiabatic ionisation energies of transition metals' compounds (small oxides, carbonyls, Cp compounds and three monofluorides), ωB97M-V is off by a mean of 0.22 eV (2.9%), which passes the limit of 5% that was set beforehand, as do its trends."], "members": [{"member": "MoCp2", "note": "It's within the check.", "ωB97M-V": 5.86, "PBE0-D3(BJ)": 5.81, "r²SCAN-D4": 5.84, "B2GP-PLYP-D3(BJ)": 5.9}, {"member": "MoCp2Cl", "note": "The methods disagree on the spin of MoCp2Cl⁺: the triplet is lower in PBE0-D3(BJ) and r²SCAN-D4, by up to 0.03 eV. The relaxed MoCp2Cl⁺ is taken as the singlet in every method.", "ωB97M-V": 6.29, "PBE0-D3(BJ)": 6.24, "r²SCAN-D4": 6.22, "B2GP-PLYP-D3(BJ)": 6.07}, {"member": "MoCp2Cl2", "ωB97M-V": 6.65, "PBE0-D3(BJ)": 6.5, "r²SCAN-D4": 6.42, "B2GP-PLYP-D3(BJ)": 6.5}], "agreement": {"margin": 0.05, "all methods": {"on_each_member's_sign": {"agree": 3, "disagree": 0}, "on_each_pair's_order": {"agree": 3, "disagree": 0}}, "PBE0-D3(BJ) against ωB97M-V": {"on_each_member's_sign": {"agree": 3, "disagree": 0}, "on_each_pair's_order": {"agree": 3, "disagree": 0}, "mean_difference": -0.0833, "mean_absolute_difference_as_percent_of_the_mean_size": 1.3, "mean_absolute_difference_in_changes_between_members_as_percent_of_their_mean_size": 12.7}, "r²SCAN-D4 against ωB97M-V": {"on_each_member's_sign": {"agree": 3, "disagree": 0}, "on_each_pair's_order": {"agree": 3, "disagree": 0}, "mean_difference": -0.107, "mean_absolute_difference_as_percent_of_the_mean_size": 1.7, "mean_absolute_difference_in_changes_between_members_as_percent_of_their_mean_size": 26.6}, "B2GP-PLYP-D3(BJ) against ωB97M-V": {"on_each_member's_sign": {"agree": 3, "disagree": 0}, "on_each_pair's_order": {"agree": 3, "disagree": 0}, "mean_difference": -0.11, "mean_absolute_difference_as_percent_of_the_mean_size": 2.2, "mean_absolute_difference_in_changes_between_members_as_percent_of_their_mean_size": 32.9}}}, {"quantity": "the adiabatic electron affinity, in eV", "methods_and_checks": ["Single points in PySCF, in a triple-zeta basis with diffuse functions (quadruple zeta for CCSD(T)), on ωB97X-D3(BJ) structures, with a shared spin–orbit shift and, unless the value is vertical, zero-point energy. A member may never have been made. Each ion has the lowest form that any start reached. Other isomers weren't searched for, and may lie lower. The check that follows covers only the members that are marked as within it. On 36 measured adiabatic electron affinities of transition metals' compounds (mostly oxides and carbonyls, with only two halides), ωB97M-V is off by a mean of 0.20 eV (9.8%), which passes the limit of 12% that was set beforehand, as do its trends."], "members": [{"member": "MoCp2", "note": "It's within the check.", "ωB97M-V": 0.45, "PBE0-D3(BJ)": 0.49, "r²SCAN-D4": 0.5, "B2GP-PLYP-D3(BJ)": 0.76}, {"member": "MoCp2Cl", "ωB97M-V": 1.04, "PBE0-D3(BJ)": 1.03, "r²SCAN-D4": 1.04, "B2GP-PLYP-D3(BJ)": 1.2}, {"member": "MoCp2Cl2", "note": "MoCp2Cl2⁻ has 1 stretched or broken Mo–Cl bond (4.59 Å). Without the long bond, its pieces are C10H10ClMo (Hirshfeld charge -0.28) and Cl (Hirshfeld charge -0.72). So this value isn't comparable with an intact ion's.", "ωB97M-V": 1.73, "PBE0-D3(BJ)": 1.58, "r²SCAN-D4": 1.56, "B2GP-PLYP-D3(BJ)": 1.39}], "agreement": {"margin": 0.05, "all methods": {"on_each_member's_sign": {"agree": 3, "disagree": 0}, "on_each_pair's_order": {"agree": 3, "disagree": 0}}, "PBE0-D3(BJ) against ωB97M-V": {"on_each_member's_sign": {"agree": 3, "disagree": 0}, "on_each_pair's_order": {"agree": 3, "disagree": 0}, "mean_difference": -0.04, "mean_absolute_difference_as_percent_of_the_mean_size": 6.2, "mean_absolute_difference_in_changes_between_members_as_percent_of_their_mean_size": 14.8}, "r²SCAN-D4 against ωB97M-V": {"on_each_member's_sign": {"agree": 3, "disagree": 0}, "on_each_pair's_order": {"agree": 3, "disagree": 0}, "mean_difference": -0.04, "mean_absolute_difference_as_percent_of_the_mean_size": 6.8, "mean_absolute_difference_in_changes_between_members_as_percent_of_their_mean_size": 17.2}, "B2GP-PLYP-D3(BJ) against ωB97M-V": {"on_each_member's_sign": {"agree": 3, "disagree": 0}, "on_each_pair's_order": {"agree": 3, "disagree": 0}, "mean_difference": 0.0433, "mean_absolute_difference_as_percent_of_the_mean_size": 25.2, "mean_absolute_difference_in_changes_between_members_as_percent_of_their_mean_size": 50.8}}}, {"quantity": "the peak of the total cross section for ionisation by electrons, in Å²", "methods_and_checks": ["The binary-encounter-Bethe (BEB) model, on PySCF's Hartree–Fock orbitals with its threshold moved to DFT's ionisation energy, or on G₀W₀'s levels from ωB97X-D3(BJ). Both have core potentials beyond Ne. On 1 measured peak cross section of a transition metal's compound, BEB on Hartree–Fock's levels is off by 0.30 Å² (2.0%), but that is too few to judge."], "members": [{"member": "MoCp2", "BEB on Hartree–Fock's levels": 27.6, "BEB on G₀W₀'s levels": 32.4}, {"member": "MoCp2Cl", "BEB on Hartree–Fock's levels": 29.8, "BEB on G₀W₀'s levels": 35.0}, {"member": "MoCp2Cl2", "BEB on Hartree–Fock's levels": 32.9, "BEB on G₀W₀'s levels": 38.1}], "agreement": {"BEB on G₀W₀'s levels against BEB on Hartree–Fock's levels": {"on_each_member's_sign": {"agree": 3, "disagree": 0}, "on_each_pair's_order": {"agree": 3, "disagree": 0}, "mean_difference": 5.07, "mean_absolute_difference_as_percent_of_the_mean_size": 16.8, "mean_absolute_difference_in_changes_between_members_as_percent_of_their_mean_size": 7.5}}}, {"quantity": "the mean static electronic polarisability, in Å³", "methods_and_checks": ["ωB97M-V without its VV10 term, in PySCF, with all electrons in x2c-TZVPPall and diffuse functions. The polarisability is the electronic part alone, from the dipole in small static fields. The check that follows covers only the members that are marked as within it. On 16 measured polarisabilities (of hydrides, halides, three metallocenes and OsO4), ωB97M-V is off by a mean of 0.31 Å³ (3.6%), which passes the limit of 6% that was set beforehand, as do its trends."], "members": [{"member": "MoCp2", "ωB97M-V": 20.5}, {"member": "MoCp2Cl", "ωB97M-V": 22.4}, {"member": "MoCp2Cl2", "ωB97M-V": 24.6}]}]}